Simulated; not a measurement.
{"formula": "TiFeCo6", "space_group": "P4/mmm", "property": "plasma frequency and Fermi velocity", "method": {"name": "r²SCAN", "program": "The DFT code and BoltzTraP2 26.3.1", "known_error": "In our tests on 28 metals, its plasma frequencies missed the measured ones by 13% in the median and were mostly too high, most of all in the magnets Fe and FeSn, at 1.7 and 2.6 times the measured."}, "notes": ["BoltzTraP2 interpolated the bands from 525 irreducible k-points. The sums over the Fermi surface are at 300 K, without spin–orbit coupling. The plasma frequency is Drude's, unscreened. All electrons are taken to have one mean free path λ, which isn't calculated. Correlations that make electrons heavier are left out.", "These are the figures of the magnetic order that is given, and can change much with that order.", "The remaining notes are on the crystal's structure and ground state.", "r²SCAN puts the magnetic metals Cr, Fe and Co too low in energy beside many of their compounds, so one that has been made can seem unstable, most of all where that element is among its competing phases.", "r²SCAN can give a metal moments that are too large, or that the real one lacks, and can choose the wrong order."], "values": {"plasma_frequency_eV": 4.34, "rms_fermi_velocity_1e5_m_per_s": 3.71, "resistivity_times_mean_free_path_1e-16_ohm_m2": 11.0, "lowest_plasma_frequency_eV": 4.11, "highest_plasma_frequency_eV": 4.77, "resistivity_times_mean_free_path_along_best_axis_1e-16_ohm_m2": 8.38, "resistivity_times_mean_free_path_along_worst_axis_1e-16_ohm_m2": 13.1, "spin_polarisation_of_current_percent": -15}, "structure": {"cell": {"a": 5.051, "c": 3.571}, "sites": [["Ti", "1a", 0, 0, 0], ["Fe", "1c", 0.5, 0.5, 0], ["Co", "2f", 0, 0.5, 0], ["Co", "4k", 0.2553, 0.2553, 0.5]], "relaxed_in": "r²SCAN", "starting_structure": "a calculated one from the Alexandria database"}, "ground_state": {"method": "r²SCAN", "program": "dft", "energy_above_hull_meV_per_atom": 85, "magnetic_order": "ferrimagnetic"}, "notes_on_the_results": {"notes": ["The plasma frequency is 4.11 eV in the ab plane and 4.77 along c, with a root mean square of 4.34.", "The resistivity times λ is 13.1 × 10⁻¹⁶ Ω m² in the ab plane and 8.38 along c, with a harmonic mean of 11.0.", "The mean plasma frequency is 2.83 eV for the majority spin and 3.30 eV for the minority spin, which add in squares. In these sums the two spins have 0.08 and 0.51 states per eV and atom, with root-mean-square velocities of 6.43 and 3.04 × 10⁵ m/s. With one relaxation time, the current's spin polarisation is 15%, in favour of the minority spin."]}, "run_times": {"this_property": ["r²SCAN single point with band energies, 6 runs (8 atoms, 900 k-points, spin-polarised): from 12 s (bands at 90 k-points) to 28 s (bands at 320 k-points) on 16 vCPUs (AMD EPYC), summing to 99 s.", "BoltzTraP2, band interpolation and Boltzmann transport, 3 runs (8 atoms): from 14 s (17 bands, 90 irreducible k-points) to 17 s (18 bands, 525 irreducible k-points) on 4 vCPUs (Intel Xeon), summing to 45 s.", "Together these used 29 vCPU-minutes."]}}